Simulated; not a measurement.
{"formula": "Cs3NaNp2Te6", "space_group": "C2/m", "property": "altermagnetism and spin splitting", "method": {"name": "r²SCAN+rVV10", "program": "dft", "known_error": "Its classing of a given order agreed with a second analysis for all 137 antiferromagnets in our tests, so it is as sure as the calculated order and structure."}, "notes": ["These values belong to the calculated collinear order, which may well not be the real one, and another order would have others.", "In the calculated order, spins are opposed in half of the Np–Np pairs at 4.57 Å and in all at 4.62 Å. The real crystal's pattern can be another.", "The values leave out spin–orbit coupling.", "The remaining notes are on the crystal's structure and ground state.", "A partly filled 5f shell has several states in r²SCAN, and a calculation can end in one that is up to 0.1 eV per atom above the lowest, with another gap and another ranking of the magnetic orders.", "The moments on neptunium are the spins alone, without the orbital moment, which opposes the spin and is usually as large or larger. The real moments on neptunium, and their order, may be quite different, or they may vanish.", "With moments on an open 5f shell, the gap in r²SCAN+rVV10 was typically one to two thirds of HSE06's in our tests, both without spin–orbit coupling, which may narrow them.", "With spin–orbit coupling a gap in r²SCAN+rVV10 is usually too narrow, so it needn't be nearer the real one than the gap without.", "r²SCAN+rVV10 can choose the wrong magnetic order, or give one to a crystal that really has none."], "caution": "The crystal's structure or ground state is in some doubt; see the notes after the results.", "values": {"is_altermagnet": false, "largest_spin_moment_within_a_sphere_μB": 3.29}, "structure": {"cell": {"a": 7.955, "b": 13.758, "c": 9.175, "beta": 106.55}, "sites": [["Cs", "2a", 0, 0, 0], ["Cs", "4g", 0, 0.3451, 0], ["Na", "2d", 0, 0.5, 0.5], ["Np", "4h", 0, 0.1679, 0.5], ["Te", "4i", 0.2092, 0, 0.6863], ["Te", "8j", 0.2424, 0.3222, 0.6942]], "relaxed_in": "r²SCAN+rVV10", "starting_structure": "a calculated one from the Alexandria database"}, "ground_state": {"method": "r²SCAN+rVV10", "program": "dft", "energy_above_hull_meV_per_atom": 35, "magnetic_order": "antiferromagnetic"}, "notes_on_the_results": {"notes": ["It isn't an altermagnet, since a translation takes one spin's atoms to the other's, which makes the two spins' bands the same at every k-point. None of the orders that were searched is one.", "The remaining notes are on the crystal's structure and ground state.", "The ground state's band edges weren't searched for again with spin–orbit coupling, so its gap with that may be too wide."]}}